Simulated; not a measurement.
{"formula": "RbAg3Cd(CN)6", "space_group": "P312", "property": "Raman spectrum", "method": {"name": "harmonic modes at Γ, from force constants, Born charges and Raman tensors by perturbation theory in r²SCAN, with Placzek's formula for a powder's areas at 532 nm and 300 K, off resonance", "program": "The DFT code, with our own scripts for the modes, their symmetries and their areas", "known_error": "In our tests on 40 insulators, half of 110 measured Raman lines were met within 1.4%, and nine in ten within 7%; the line of largest area was the one that is measured strongest in 8 of 10 crystals (whose spectra we took from memory), and no efficiency was set against a measured one."}, "notes": ["Strongest means of largest area. Widths aren't calculated, and a narrow line may stand taller.", "Only a few kinds of bond are examined in naming a mode's motion, so it may also stretch others.", "Polar modes are given at their transverse frequencies, with only the Raman area that is scattered within about 15 cm⁻¹ of those. Their longitudinal and oblique waves scatter at other frequencies, and are left out of the lines, the total and the shares.", "Stability away from Γ wasn't calculated.", "The remaining notes are on the crystal's structure and ground state.", "The gap in r²SCAN is typically 20 to 30% too narrow, by our tests."], "caution": "Some of these results are doubtful; see the notes after them.", "values": {"lines_allowed_by_symmetry": 23, "strongest_line_cm-1": 2225, "strongest_line_percent_of_area": 47, "strongest_line_efficiency_1e-9_per_cm_per_sr": 210, "total_efficiency_1e-9_per_cm_per_sr": 440, "lines": [{"frequency_cm-1": 36, "symmetry": "E", "area_percent_of_strongest": null, "kinetic_energy_and_motion": "Ag 88%"}, {"frequency_cm-1": 41, "symmetry": "E", "area_percent_of_strongest": null, "kinetic_energy_and_motion": "Ag 65%, Cd 21%"}, {"frequency_cm-1": 49, "symmetry": "A1", "area_percent_of_strongest": null, "kinetic_energy_and_motion": "Ag 95%"}, {"frequency_cm-1": 67, "symmetry": "E", "area_percent_of_strongest": "<1", "kinetic_energy_and_motion": "Rb 51%, N 22%, Ag 15%"}, {"frequency_cm-1": 93, "symmetry": "E", "area_percent_of_strongest": 2, "kinetic_energy_and_motion": "N 47%, C 22%, Rb 19%; shifts CN groups"}, {"frequency_cm-1": 112, "symmetry": "E", "area_percent_of_strongest": 7, "kinetic_energy_and_motion": "N 46%, Ag 26%, C 17%; shifts CN groups"}, {"frequency_cm-1": 128, "symmetry": "A1", "area_percent_of_strongest": 2, "kinetic_energy_and_motion": "N 77%, C 21%; shifts CN groups"}, {"frequency_cm-1": 141, "symmetry": "E", "area_percent_of_strongest": "<1", "kinetic_energy_and_motion": "N 40%, Cd 32%, C 19%; shifts CN groups"}, {"frequency_cm-1": 163, "symmetry": "E", "area_percent_of_strongest": 2, "kinetic_energy_and_motion": "N 53%, C 35%; shifts CN groups"}, {"frequency_cm-1": 176, "symmetry": "E", "area_percent_of_strongest": 1, "kinetic_energy_and_motion": "N 57%, C 17%; shifts CN groups"}, {"frequency_cm-1": 180, "symmetry": "A1", "area_percent_of_strongest": 3, "kinetic_energy_and_motion": "C 52%, N 47%; shifts CN groups"}, {"frequency_cm-1": 267, "symmetry": "E", "area_percent_of_strongest": 16, "kinetic_energy_and_motion": "C 67%, N 33%; turns CN groups"}, {"frequency_cm-1": 283, "symmetry": "E", "area_percent_of_strongest": 18, "kinetic_energy_and_motion": "C 52%, N 48%; turns CN groups"}, {"frequency_cm-1": 295, "symmetry": "A1", "area_percent_of_strongest": 14, "kinetic_energy_and_motion": "N 55%, C 44%; turns CN groups"}, {"frequency_cm-1": 310, "symmetry": "E", "area_percent_of_strongest": 2, "kinetic_energy_and_motion": "C 71%, N 25%; turns CN groups"}, {"frequency_cm-1": 338, "symmetry": "E", "area_percent_of_strongest": "<1", "kinetic_energy_and_motion": "C 78%, N 19%; turns CN groups"}, {"frequency_cm-1": 340, "symmetry": "A1", "area_percent_of_strongest": "<1", "kinetic_energy_and_motion": "C 79%, N 18%; turns CN groups"}, {"frequency_cm-1": 381, "symmetry": "E", "area_percent_of_strongest": 5, "kinetic_energy_and_motion": "N 55%, C 45%; shifts CN groups"}, {"frequency_cm-1": 429, "symmetry": "E", "area_percent_of_strongest": "<1", "kinetic_energy_and_motion": "N 44%, C 34%, Ag 21%; shifts CN groups"}, {"frequency_cm-1": 440, "symmetry": "A1", "area_percent_of_strongest": 6, "kinetic_energy_and_motion": "N 57%, C 43%; shifts CN groups"}, {"frequency_cm-1": 2209, "symmetry": "E", "area_percent_of_strongest": 4, "kinetic_energy_and_motion": "C 55%, N 45%; stretches C–N"}, {"frequency_cm-1": 2218, "symmetry": "E", "area_percent_of_strongest": 26, "kinetic_energy_and_motion": "C 56%, N 44%; stretches C–N"}, {"frequency_cm-1": 2225, "symmetry": "A1", "area_percent_of_strongest": 100, "kinetic_energy_and_motion": "C 55%, N 45%; stretches C–N"}], "optical_modes_by_where_symmetry_allows_them": {"Raman": "7A1", "infrared": "9A2", "Raman and infrared": "16E"}, "mean_electronic_permittivity": 2.8}, "structure": {"cell": {"a": 7.054, "c": 8.305}, "sites": [["Rb", "1a", 0, 0, 0], ["Ag", "3k", 0.8179, 0.1821, 0.5], ["Cd", "1c", "1/3", "2/3", 0], ["C", "6l", 0.3496, 0.0219, 0.7085], ["N", "6l", 0.0708, 0.4073, 0.8271]], "relaxed_in": "r²SCAN", "starting_structure": "a calculated one from the Materials Project"}, "ground_state": {"method": "r²SCAN", "program": "dft", "energy_above_hull_meV_per_atom": 313, "magnetic_order": "none"}, "notes_on_the_results": {"notes": ["Its lines under 50 cm⁻¹ aren't counted among the strongest, in the shares or in the efficiencies. They lie close to the laser's own line, and their areas go nearly as the inverse square of an unsure frequency. As calculated, and in percent of the strongest line above 50 cm⁻¹, those areas are under 1 at 36, 1 at 41 and under 1 at 49 cm⁻¹.", "In the vibration at 2225 cm⁻¹, with the largest move of an atom taken as 0.1 Å, the first-order changes of length include +0.18 Å for C–N (1.16 Å long), −0.10 Å for Ag–C (2.04 Å long) and −0.08 Å for Cd–N (2.33 Å long).", "With a least direct gap of only 2.90 eV in r²SCAN, the Raman strengths are rough, and in our test a gap of 1.2 eV gave ZnO the wrong strongest line. They grow fast as a gap narrows, so any error in the gap shows in them, and a laser of 2.33 eV that is near the real gap, or above it, gives other strengths, by resonance."]}, "run_times": {"this_property": ["r²SCAN DFPT Γ-point phonons, permittivity and Born charges with their ground state (17 atoms, 4×4×4 k-mesh, further k-points of its own for the field's response): 64 s on 16 vCPUs (Intel Xeon).", "r²SCAN DFPT Raman tensors and χ⁽²⁾ with their ground state (17 atoms, 48 k-points, 100-point k-mesh for the density and further k-points of its own for the field's response): 4.2 min on 16 vCPUs (Intel Xeon).", "Together these used 84 vCPU-minutes."]}}